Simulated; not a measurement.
{"formula": "Fe2MnSi", "space_group": "Fm-3m", "property": "relaxed structure and ground state", "method": {"name": "PBE", "program": "dft", "in_general": "The crystal is relaxed with density functional theory in a plane-wave PAW code, using PBE, a GGA functional, with spin. DFT starts from a learned potential's guess (PET-MAD or PET-OMat) where that lies near the starting structure, and from the starting structure too where the guess goes far. A few collinear magnetic orders are tried wherever a moment survives, and the relaxation keeps the starting symmetry unless such an order lowers it. All this is at 0 K, for perfectly ordered crystals, without zero-point energy, spin–orbit coupling, a Hubbard U or long-range dispersion forces."}, "caution": "Some of these results are doubtful; see the notes after them.", "values": {"volume_Å3_per_atom": 10.92, "density_g_per_cm3": 7.4, "formation_energy_eV_per_atom": -0.335, "band_gap_eV": 0.0, "magnetic_order": "antiferromagnetic", "net_spin_moment_μB_per_formula_unit": 0.0, "largest_atomic_spin_moment_μB": 2.45}, "structure": {"cell": {"a": 5.59}, "sites": [["Fe", "8c", 0.25, 0.25, 0.25], ["Mn", "4a", 0, 0, 0], ["Si", "4b", 0.5, 0.5, 0.5]], "relaxed_in": "PBE", "starting_structure": "a calculated one from the Materials Project", "before_relaxation": {"space_group": "Fm-3m", "cell": {"a": 5.547}, "sites": [["Fe", "8c", 0.25, 0.25, 0.25], ["Mn", "4a", 0, 0, 0], ["Si", "4b", 0.5, 0.5, 0.5]]}}, "notes_on_the_results": {"notes": ["Relaxed Fe₂MnSi: space group Fm-3m, 4 atoms in the primitive cell, 10.92 Å³ per atom, 7.40 g/cm³", "Neighbours: Fe has 4 Mn at 2.42 Å, 4 Si at 2.42 Å and 6 Fe at 2.80 Å. Mn has 8 Fe at 2.42 Å and 6 Si at 2.80 Å. Si has 8 Fe at 2.42 Å and 6 Mn at 2.80 Å. The shortest Mn–Mn distance is 3.95 Å and Si–Si 3.95 Å.", "Formation energy: −0.335 eV per atom, from ferromagnetic bcc Fe (space group Im-3m), α-Mn (space group I-43m, taken as ferrimagnetic, unlike the real metal) and Si (space group Fd-3m).", "Magnetism: antiferromagnetic, with no net moment. Spins are opposed in 1/4 of the Fe–Mn pairs at 2.42 Å and in half of the Fe–Fe pairs at 2.80 Å. The moments within atomic spheres, whose radii are about 0.4 of each atom's shortest bond and so grow with it, are Fe ±0.58, Mn ±2.45 μB.", "This is the lowest state found from 14 collinear starts. On the structure relaxed from parallel spins, rougher runs with fewer k-points give the states these energies in meV per Fe or Mn atom, by the share of Mn–Mn pairs that are opposed: this order (half at 3.95 Å and all at 5.58 Å), −7.1; parallel, 0; half at 3.95 Å and 2/3 at 5.58 Å, +11.9; 2/3 at 3.95 Å and none at 5.58 Å, +27. With each relaxed and with the full k-points, this state lies 10.8 meV per Fe or Mn atom below parallel spins. The list leaves out the state without moments, which lies at +308.", "This order shifts atoms by up to 0.03 Å, which is averaged out in the structure above.", "Band gap (PBE): none, so it is a metal. The density of states at the Fermi level, averaged over about 0.1 eV, is 0.78 per eV per atom."]}, "run_times": {"this_calculation": ["PBE single point, 18 runs: from 3 s (4 atoms, 6×6×6 k-mesh, spin-polarised) to 15 s (8 atoms, 972 k-points, spin-polarised) on 4 vCPUs (Intel Xeon), summing to 2.1 min.", "PBE single point (8 atoms, 2,916 k-points, spin-polarised): 10 s on 16 vCPUs (Intel Xeon).", "PBE relaxation, 2 runs (4 atoms, spin-polarised): 6 s (1,024 k-points, 6 steps) and 14 s (17×17×17 k-mesh, 3 steps) on 4 vCPUs (Intel Xeon).", "PBE relaxation, 5 runs (spin-polarised): from 5 s (8 atoms, 400 k-points, 4 steps) to 18 s (8 atoms, 490 k-points, 12 steps) on 16 vCPUs, summing to 51 s.", "PBE single point (8 atoms, 512 k-points, spin-polarised, light settings): 22 s on 4 vCPUs (Intel Xeon).", "PBE single point (16 atoms, 256 k-points, spin-polarised, light settings): 11 s on 16 vCPUs (AMD EPYC).", "PBE single point with band energies (8 atoms, 2,916 k-points, bands at 266 k-points, spin-polarised): 55 s on 16 vCPUs (Intel Xeon).", "Together these used 45 vCPU-minutes."]}}